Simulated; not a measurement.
{"what": "The passage of one Co atom through monolayer h-BN with a single B vacancy.", "series": ["Metals through monolayer h-BN with a single B vacancy (the metal changes)", "Co through monolayer h-BN with a single B vacancy, under biaxial tension (the strain changes)", "Co through openings in monolayer h-BN (the opening changes)"], "method": "Plane-wave PAW DFT in our DFT code, with a smooth cutoff about 510 eV, Gaussian smearing of 0.01 eV, a dipole correction and a search for lower electronic states at each minimum and top. Structures, and every value that names no other method, are from r²SCAN+rVV10 on Γ alone, at its own lattice constant. The values of HSE06+rVV10, rev-vdW-DF2, RPBE are single points at those structures, and not their own minima or saddles. HSE06's rVV10 has our DFT code's own fitted damping. RPBE has no dispersion. The periodic cell is neutral, with one guest, and the sheet free-standing, with no substrate, metal film or field. Energies are static, with no zero-point or thermal terms, and with collinear spin and no spin–orbit coupling.", "search": "The learned potential PET-MAD-S 1.6 proposed the structures: it dropped the atom on up to ten spots of each face (or of one, where they're alike) and put it at 16 random places in the sheet, all within 2.3 Å of the defect's middle, and relaxed 6 ways through, of which 1 had its minima relaxed in DFT. The minima and tops given here were then relaxed in r²SCAN+rVV10, with every atom free and the cell fixed, the tops by a climbing elastic band. The atom was also dropped into the widest channel in r²SCAN+rVV10 itself. The path is the lowest over all those hops, which may be joined through copies by symmetry. Hops that looked far lower than the highest weren't climbed. No path was tried on which the atom stays behind in place of one of the sheet's, so a lower route may exist.", "lab_check": "The barriers are unchecked, as we found no measured one for a metal's passage through a known opening. Against related measurements, mostly on supported sheets or bulk crystals, r²SCAN+rVV10 missed two of our marks. Taking a top under the free atom's energy plus 0.3 eV as passable, it gave 4 of 5 reported outcomes (3 of them inferred with DFT's help), but not the only one that was blocked, Au at bilayer silica. For K on graphene it gave a binding 46% (0.46 eV) stronger, and a height just over 7% lower, than those on graphite, against marks of 25% and 7%. It met our marks on 6 bond lengths in graphene's holes (1.2% off on average; 4 are EXAFS fits of N-doped carbon powders) and on adatoms' sites and magnetism (5 of 6 right, but not Co's site).", "known_errors": "The search can miss a lower path or minimum. A second one, with other random starts and twice the effort, moved 5 of 58 random cases' barriers by over 0.1 eV: one down by 0.4 eV (53%), and four up by 8 to 14%. Another learned potential led DFT to a barrier over 0.1 eV lower in 2 of 27 (by 4 to 5%), and to such a deeper minimum in 1 of 28 (by 7% of its binding). Cells about twice as large moved 10 barriers by 0.05 eV on average (1.5% of their mean, but 45% of the smallest), and their binding energies by up to 7%, though the cases that depend most on the k-mesh weren't among them. In 4 cases VASP, on the same structures, differed by up to 0.02 eV in the barrier (at most 8%) and up to 0.13 eV in the binding energy (29% of that one).", "definitions": "A minimum counts if the guest has pulled none of the sheet's atoms from its place and lies within 3.1 Å of the defect's axis, or else only where no other was found. A landing is the lowest such one that an atom dropped from that side relaxed into, which can lie within the sheet, or at which the proposed paths stopped at over 0.5 Å from the middle on that side, if the way from there has the same top. A barrier is the path's top over that landing, so it leaves out the energy to get away again afterwards. The binding energy is the free atom's and the empty sheet's, less that of the deepest minimum that counts, which needn't lie on the path. A height is over the sheet's middle plane, as that lies about the atom. The solid metal is hcp Co.", "empty_sheet": {"cell": "N36B35", "unstrained_lattice_constant_A": 2.499, "faces_are_alike": true, "widest_straight_channel_radius_to_the_nuclei_A": 1.56, "buckling_A": 0.51, "cell_moment_muB": {"r²SCAN+rVV10": 1.0, "HSE06+rVV10": 1.0, "rev-vdW-DF2": 1.0, "RPBE": 1.0}, "highest_filled_and_lowest_empty_level_from_the_upper_vacuum_eV": {"r²SCAN+rVV10": [-6.07, -4.8], "HSE06+rVV10": [-6.62, -4.47]}, "about": "This is the lowest form that was found from starts near the plain cut. One whose atoms have hopped to other sites could be lower.", "largest_move_as_the_opening_relaxed_A": 0.3}, "free_atom_moment_muB": {"r²SCAN+rVV10": 3.0, "HSE06+rVV10": 3.0, "rev-vdW-DF2": 3.0, "RPBE": 3.0}, "outcome": "In r²SCAN+rVV10 the cell's moment is 0 μB at the upper landing and 2 at the top, so the barrier assumes that the spin changes freely on the way. In r²SCAN+rVV10 the opening holds the atom 7.8 eV more tightly than the perfect sheet does, so getting away costs more than passing.", "energies": {"barrier_from_above_eV": {"r²SCAN+rVV10": 0.96, "HSE06+rVV10": 0.95, "rev-vdW-DF2": 1.23, "RPBE": 1.15}, "binding_energy_eV": {"r²SCAN+rVV10": 8.55, "HSE06+rVV10": 7.97, "rev-vdW-DF2": 8.97, "RPBE": 8.03}, "top_over_the_free_atom_eV": {"r²SCAN+rVV10": -7.59, "HSE06+rVV10": -7.02, "rev-vdW-DF2": -7.74, "RPBE": -6.89}, "deepest_minimum_over_the_solid_metal_eV": {"r²SCAN+rVV10": -3.65}, "top_over_the_solid_metal_eV": {"r²SCAN+rVV10": -2.69}, "deepest_minimum_over_an_adatom_on_the_perfect_sheet_eV": {"r²SCAN+rVV10": -7.79, "HSE06+rVV10": -7.71, "rev-vdW-DF2": -8.41, "RPBE": -8.03}, "top_over_an_adatom_on_the_perfect_sheet_eV": {"r²SCAN+rVV10": -6.83, "HSE06+rVV10": -6.75, "rev-vdW-DF2": -7.19, "RPBE": -6.88}}, "agreement": {"barrier_from_above": "The 4 functionals span 0.28 eV (29% of r²SCAN+rVV10's value), and agree on the sign.", "binding_energy": "The 4 functionals span 1.00 eV (12% of r²SCAN+rVV10's value), and agree on the sign.", "top_over_the_free_atom": "The 4 functionals span 0.85 eV (11% of r²SCAN+rVV10's value), and agree on the sign."}, "rates": {"about": "log₁₀ of the passages a second of an atom at the upper landing, by Arrhenius's law with an assumed, and not calculated, attempt frequency of 10¹³ per second. It leaves out getting away on the far side, and the atom's leaving by easier ways.", "at_100_C": {"r²SCAN+rVV10": 0.0, "HSE06+rVV10": 0.2, "rev-vdW-DF2": -3.6, "RPBE": -2.5, "spread_in_decades": 3.8}, "at_400_C": {"r²SCAN+rVV10": 5.8, "HSE06+rVV10": 5.9, "rev-vdW-DF2": 3.8, "RPBE": 4.4, "spread_in_decades": 2.1}}, "landing_from_above": {"height_A": 0.98, "nearest_neighbours_A": {"N": [1.75, 1.75, 1.75]}, "guest_hirshfeld_moment_muB": 0.0, "guest_bader_charge_e": 1.08, "largest_move_of_a_sheet_atom_A": 0.81, "cell_moment_muB": {"r²SCAN+rVV10": 0.0, "HSE06+rVV10": 0.0, "rev-vdW-DF2": 0.0, "RPBE": 0.0}, "highest_filled_and_lowest_empty_level_from_the_upper_vacuum_eV": {"r²SCAN+rVV10": [-5.4, -3.31], "HSE06+rVV10": [-6.26, -2.65]}}, "top_of_the_path": {"height_A": -0.0, "nearest_neighbours_A": {"N": [1.75, 1.75, 1.75]}, "guest_hirshfeld_moment_muB": 1.64, "guest_bader_charge_e": 1.17, "largest_move_of_a_sheet_atom_A": 0.83, "cell_moment_muB": {"r²SCAN+rVV10": 2.0, "HSE06+rVV10": 2.0, "rev-vdW-DF2": 2.0, "RPBE": 2.0}, "highest_filled_and_lowest_empty_level_from_the_upper_vacuum_eV": {"r²SCAN+rVV10": [-5.4, -4.02], "HSE06+rVV10": [-6.53, -3.75]}, "energy_of_bending_the_sheet_alone_eV": 0.65}, "path": {"about": "From above to below, in r²SCAN+rVV10. Energies count from the landing from above, and the images' include the smearing's entropy.", "steps": [{"minimum_eV": 0.0, "height_A": 0.98, "nearest_neighbours_A": {"N": [1.75, 1.75, 1.75]}}, {"hop": "climbed", "top_eV": 0.96, "images_height_A": [0.98, 0.85, -0.0, -0.77, -0.93, -0.98], "images_eV": [0.0, 0.21, 0.96, 0.36, 0.07, 0.0], "images_cell_moment_muB": [0.0, 0.0, 2.0, 0.0, 0.0, 0.0]}, {"minimum_eV": 0.0, "height_A": -0.98, "nearest_neighbours_A": {"N": [1.75, 1.75, 1.75]}}], "crosses_this_far_from_the_axis_A": 0.2}, "structures": {"about": "Cartesian positions in Å, from r²SCAN+rVV10, of the guest and of 24 of the sheet's atoms about its way.", "cell": [[14.996, 0.0, 0.0], [-7.498, 12.987, 0.0], [0.0, 0.0, 14.0]], "empty": ["N 1.34 -0.78 0.00", "B -1.26 2.16 0.10", "N 0.02 1.59 0.26", "N -1.25 3.62 0.09", "B 1.22 -2.18 0.00", "N 2.50 -2.89 0.01", "B 2.50 0.03 0.00", "N 3.75 -0.72 -0.01", "B 1.28 2.18 0.10", "N 2.52 1.46 0.01", "B 0.00 4.34 0.08", "N 1.26 3.63 0.08", "B 3.74 -2.16 0.00", "B 3.76 2.18 0.00", "N -3.76 -0.73 -0.09", "B -3.75 -2.17 -0.08", "N -2.51 -2.91 -0.08", "B -2.50 0.01 -0.10", "N -1.37 -0.81 -0.26", "B -3.75 2.16 0.00", "N -2.50 1.44 0.00", "B 0.00 -4.35 0.00", "B -1.25 -2.20 -0.10", "N -0.01 -2.91 -0.02"], "landing_from_above": ["Co 0.00 0.00 1.30", "N 1.37 -0.79 0.55", "B -1.26 2.20 0.28", "N 0.00 1.58 0.56", "N -1.26 3.62 0.05", "B 1.27 -2.19 0.28", "N 2.51 -2.90 0.05", "B 2.53 -0.01 0.28", "N 3.77 -0.73 0.05", "B 1.26 2.20 0.28", "N 2.51 1.45 0.23", "B 0.00 4.34 0.00", "N 1.26 3.62 0.05", "B 3.76 -2.17 0.00", "B 3.75 2.16 0.06", "N -3.77 -0.73 0.05", "B -3.76 -2.17 0.00", "N -2.51 -2.90 0.05", "B -2.53 0.00 0.28", "N -1.37 -0.79 0.56", "B -3.75 2.16 0.06", "N -2.51 1.45 0.23", "B 0.00 -4.33 0.06", "B -1.27 -2.19 0.28", "N 0.00 -2.89 0.23"], "top_of_the_path": ["Co 0.21 0.12 0.00", "N 1.41 -0.84 -0.82", "B -1.28 2.24 0.53", "N -0.02 1.64 0.82", "N -1.27 3.66 0.35", "B 1.30 -2.23 -0.53", "N 2.54 -2.93 -0.35", "B 2.54 -0.04 -0.37", "N 3.78 -0.74 -0.26", "B 1.24 2.22 0.37", "N 2.43 1.40 0.00", "B -0.01 4.36 0.28", "N 1.25 3.65 0.26", "B 3.77 -2.19 -0.28", "B 3.71 2.14 0.00", "N -3.76 -0.72 0.10", "B -3.74 -2.16 0.00", "N -2.50 -2.89 -0.10", "B -2.51 0.02 0.17", "N -1.31 -0.76 0.00", "B -3.75 2.17 0.25", "N -2.50 1.46 0.36", "B 0.00 -4.34 -0.25", "B -1.24 -2.18 -0.17", "N 0.01 -2.89 -0.36"]}, "run_times": ["relaxation with r²SCAN+rVV10 in our DFT code (2 atoms): 4 s on 8 vCPUs (AMD EPYC).", "starting structures, relaxed by the learned potential PET-MAD-S 1.6 (71 atoms): 75 s on 4 vCPUs (AMD EPYC).", "r²SCAN+rVV10 relaxations in our DFT code, with searches for lower electronic states, 17 runs (71 to 72 atoms): 71 to 387 s each on 16 vCPUs (AMD EPYC).", "a search for resting places and paths, by the learned potential PET-MAD-S 1.6 (72 atoms): 353 s on 8 vCPUs (AMD EPYC).", "r²SCAN+rVV10 climbing elastic band in our DFT code, with a search for lower electronic states at its top, 4 runs (72 atoms): 326 to 1,230 s each on 16 vCPUs (AMD EPYC).", "single points in our DFT code, with searches for lower electronic states, by r²SCAN+rVV10, rev-vdW-DF2, RPBE, 4 runs (1 to 72 atoms): 114 to 263 s each on 16 vCPUs (AMD EPYC).", "HSE06+rVV10 single point in our DFT code, started from r²SCAN+rVV10's, with searches for lower electronic states, 4 runs (1 to 72 atoms): 27 to 57 s each on one H200.", "single points in our DFT code, with searches for lower electronic states, by r²SCAN+rVV10 (71 atoms): 56 s on 16 vCPUs (AMD EPYC).", "r²SCAN+rVV10 relaxation of the solid metal in our DFT code (2 atoms): 12 s on 8 vCPUs (AMD EPYC)."]}